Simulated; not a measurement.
{"formula": "Tl2HgGeTe4", "space_group": "I-42m", "property": "relaxed structure and formation energy", "method": {"name": "r²SCAN+rVV10", "program": "our DFT code", "known_error": "On compounds with a large volume per atom in our tests, it missed measured formation enthalpies by 0.06 eV per atom and volumes by 1.7% on average. Its competing phases and elements may have used any of our builds. Put on one zero, their energies agreed within 0.13 meV per atom in nine of ten, but about one magnetic run in fifty ended in another state."}, "notes": ["A learned potential took the relaxation's first steps, and DFT finished it. No distortion of lower symmetry was looked for, except any that an order of spins or orbitals brings, so the crystal may be unstable against one.", "The values with spin–orbit coupling rest on a further run, with no atom moved. All the others leave it out. In our tests on six compounds, our DFT code and VASP differed by 0.01 eV per atom on average in the coupling's effect on the formation energy.", "The hull is built from a list of measured and predicted phases of these elements, in the same method. Most of those were relaxed by a learned potential and then loosely by DFT, which in a few left the potential's cell as it was.", "Without spin–orbit coupling, which lowers free atoms of Tl, Pb, Bi and Po, the cohesive energy is too high.", "Our list of phases has no other structure of this formula, so none was compared.", "Its two gaps alone don't show whether spin–orbit coupling has inverted the bands."], "caution": "Some of these results are doubtful; see the notes after them.", "values": {"formation_energy_eV_per_atom": -0.241, "energy_above_hull_meV_per_atom": 0, "cohesive_energy_eV_per_atom": 2.68, "band_gap_eV": 0.15, "gap_is_direct": false, "least_direct_gap_eV": 0.47, "density_g_per_cm3": 7.84, "volume_Å3_per_atom": 31.56, "magnetic_order": "none", "formation_energy_with_spin_orbit_eV_per_atom": -0.21, "band_gap_with_spin_orbit_eV": 0.08, "least_direct_gap_with_spin_orbit_eV": 0.36, "dimensions_of_bonding": 3, "is_polar": false, "nearest_neighbours_Å": {"Ge–Te": 2.62, "Hg–Te": 2.87, "Tl–Te": 3.49}, "neighbours": {"Tl": "8 Te (4 at 3.49 and 4 at 3.68 Å) and 2 Tl at 3.56 Å", "Hg": "4 Te at 2.87 Å [HgTe₄ tetrahedron, angles 93 to 118°]", "Ge": "4 Te at 2.62 Å [GeTe₄ tetrahedron, angles 105 to 112°]", "Te": "1 Ge at 2.62 Å, 1 Hg at 2.87 Å (Ge–Te–Hg 81°) and 4 Tl (2 at 3.49 and 2 at 3.68 Å)"}, "shortest_distances_of_other_pairs_Å": {"Hg–Ge": 3.56}, "lowest_mixture_of_other_formulas": [{"formula": "Tl2GeTe3", "space_group": "Pnma", "share_of_atoms": 0.75, "formation_energy_eV_per_atom": -0.247, "structure_is_from": "the Materials Project"}, {"formula": "HgTe", "space_group": "F-43m", "share_of_atoms": 0.25, "formation_energy_eV_per_atom": -0.161, "structure_is_from": "the Materials Project"}], "energy_above_that_mixture_meV_per_atom": -15}, "measured": ["Measured at 175 K: a = 8.357 Å and c = 7.068 Å (McGuire et al., Chemistry of Materials, 2005; COD 4000659). The relaxed volume is 2.3% larger. In the measured cell, the relaxed fractional coordinates put every atom within 0.02 Å of its measured place.", "Measured: volume 30.85 Å³/atom (175 K, diffraction)."], "structure": {"cell": {"a": 8.421, "c": 7.121}, "sites": [["Tl", "4c", 0, 0.5, 0], ["Hg", "2a", 0, 0, 0], ["Ge", "2b", 0, 0, 0.5], ["Te", "8i", 0.1749, 0.1749, 0.2763]], "relaxed_in": "r²SCAN+rVV10", "before_relaxation": {"source": "a measured one from the Crystallography Open Database", "space_group": "I-42m", "cell": {"a": 8.357, "c": 7.068}, "sites": [["Tl", "4c", 0, 0.5, 0], ["Hg", "2a", 0, 0, 0], ["Ge", "2b", 0, 0, 0.5], ["Te", "8i", 0.1757, 0.1757, 0.2746]]}}, "notes_on_the_results": {"notes": ["With a gap as narrow as this crystal's, r²SCAN+rVV10 can put the wrong valley lowest, as it does in Ge.", "Through its 8 Te, Tl shares faces with 2 Tl, edges with 4 Tl, 2 Hg and 2 Ge, and corners with 8 Tl, 4 Hg and 4 Ge. Through its 4 Te, Hg shares edges with 4 Tl and 2 Ge, and corners with 8 Tl. Through its 4 Te, Ge shares edges with 4 Tl and 2 Hg, and corners with 8 Tl.", "The formation energy is relative to hcp Tl, solid Hg, diamond Ge and trigonal Te.", "The relaxed crystal is itself among the listed phases, one from the Materials Project, and the Materials Project or the COD lists a sample in its space group.", "No moments survive from a start with parallel spins.", "The band gap is indirect, from the zone-boundary point k = (1, 0, 0) to a point near k = (0.5, 0.5, 0.26). The least direct gap lies at a point near k = (0, 0, 0.82). Here k is in the reciprocal axes of the conventional cell.", "In r²SCAN+rVV10, a gap as narrow as this crystal's is often half the real one, or less."]}, "run_times": {"relaxation_and_ground_state": ["Our DFT code, r²SCAN+rVV10 single point, 3 runs (8 atoms): from 8 s (45 k-points) to 23 s (6×6×6 k-mesh) on 4 vCPUs (AMD EPYC), summing to 44 s.", "Our DFT code, r²SCAN+rVV10 relaxation (8 atoms, 4×4×4 k-mesh, 6 steps): 20 s on 4 vCPUs (AMD EPYC).", "Our DFT code, r²SCAN+rVV10 relaxation (8 atoms, 192 k-points, 5 steps): 15 s on 16 vCPUs (AMD EPYC).", "Our DFT code, r²SCAN+rVV10 single point with band energies, 3 runs (8 atoms, 5×5×5 k-mesh): from 16 s (bands at 10 k-points) to 29 s (bands at 60 k-points) on 4 vCPUs (AMD EPYC), summing to 63 s.", "Our DFT code, r²SCAN+rVV10+SOC single point with band energies, 2 runs (8 atoms, 45 k-points): 15 s (bands at 11 k-points) and 21 s (with a search for the band edges over many further k-points) on 16 vCPUs (AMD EPYC).", "Together these used 22 vCPU-minutes."]}}